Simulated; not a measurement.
{"film": "amorphous In–Zn oxide (In:Zn = 2:1)", "defect": "one added H", "method": "Plane-wave PAW DFT in VASP 6.6.1, with the potentials In_d, Ga_d_GW, Zn, O and H, at 450 eV, in a periodic amorphous cell of about 72 metal atoms, made self-consistent at the one k-point (¼, ¼, ¼). Each run begins with a rough one in PBEsol, which in a charged cell gives a BRMIX warning, as it starts from neutral atoms. Every run is a single point at a structure that r²SCAN relaxed in our DFT code, in a cell that a learned potential had quenched. A defect's structure is a minimum from a search about one site. It needn't be the lowest there, nor its charge the stable one. The cell has one defect for about 100 O, and a uniform background cancels any charge. Its O are matched to the perfect film's by the least movement, which also names any vacant site, and a distance from the defect is from the nearest of that site and its H. r²SCAN and LAK are meta-GGAs, and HSE06 is a screened hybrid. A shift is a core electron's binding energy, as XPS sees it, less its element's mean in the perfect cell. An initial-state shift has no hole, and is that of the depth of r²SCAN's 1s level, for the metals too. A shift with the hole comes from the cost in total energy of taking an electron from one atom's O 1s, In 3d, Ga 2p or Zn 2p shell and out of the cell, while the valence electrons relax, without spin, and the atoms and the other core electrons are held. That cost less the 1s level's depth is set against its mean over eight O, or two atoms of that metal, drawn at random from the perfect cell, and the difference is added to the initial-state shift. A defect's cell is aligned with the perfect one on the levels of the half of the atoms that lie furthest from the defect. The atoms described are any hydroxyl's O, the nearest metal to any H on metal and, where electrons are trapped, the nearby metal or pair of metals whose spheres gain most s electrons in r²SCAN. Beside an H, those must also match the metals that hold the electrons in our DFT code. If that leaves no O or no metal, the most changed one is added, which is that within 4 Å whose 1s level the defect moves most, up or down. In, Ga and Zn count as bonded to O within 2.65, 2.35 and 2.5 Å, and to H within 2.45, 2.2 and 2.25, and H to O within 1.3.", "film's_making": "The film is modelled by 8 cubic, periodic and stoichiometric cells of 168 atoms, with no surface and no hydrogen of their own. A learned potential cooled each from a melt, at 30 K/ps from 1,900 to 700 K, at no pressure. Most compositions were cooled more slowly, but those like this one then tend to crystallise. r²SCAN relaxed the cells to zero pressure, though a cube keeps a shear stress of about 1 GPa, and aged them: it put a vacancy (neutral, and +2) or a proton at each O, or a hydride beside each metal atom, relaxed, undid that and relaxed again, and kept any form that was over 0.04 eV lower with no O–O or metal–metal bond. A wider search can still find lower ones. A sputtered or ALD film isn't made so, and its structure may differ.", "known_errors": "An initial-state shift can have the wrong sign beside a defect: in our first 450 or so defects, r²SCAN's hole added 0.4 to 1.0 eV at a hydroxyl, and took 0.3 to 1.0 eV from a metal with trapped electrons, 0.2 ± 0.1 from a hydride's metal and 0.1 ± 0.2 from an O beside a vacancy. Beside a charged defect that was alone, with no free carriers, the shifts would be roughly 0.2 eV higher for each positive charge and lower for each negative one, which can be 100% of them, and that isn't added. The few drawn atoms leave the zero of the shifts with a hole unsure by about 0.04 eV, or 8% of a shift of 0.5 eV. In five defects' cells, a cutoff of 600 eV or four k-points moved r²SCAN's shifts by at most 0.01 eV, or 2% of their mean size. Between gases, such shifts were within about 5% of those of PySCF with all electrons, though each metal had only two or three gases. No larger cell was tried, and no second code has repeated a film.", "lab_check": "Against hydroxyls' measured O 1s shifts in eight crystalline hydroxides and oxyhydroxides, r²SCAN's were 14% (0.16 eV) off on average, mostly too small, which passes our bar of 25%. LAK's and HSE06's were 12% off. In amorphous InGaZnO₄, ZnGa₂O₄ and ZnAl₂O₄, seven separations of O 1s from a metal's line, less the same in that metal's own oxide, were 92% (0.23 eV) off in r²SCAN, which misses that bar, though the sources themselves scatter by 0.1 to 0.3 eV. The shifts of metal–metal bonds in GaSe and InSe had the right sign and were 33% too small, but are too few for a test. No shift at a vacancy or a hydride was checked.", "series": "XPS shifts: added H atoms in amorphous In–Zn oxide (In:Zn = 2:1)", "cell": {"name": "cell 1, site 102", "atoms_with_no_defect": "In48 Zn24 O96", "side_Å": 13.05, "film's_density_g/cm³": 6.48}, "charge": "−1", "hydrogen_is": "H on metal", "atoms_within_4_Å_of_the_defect_or_described_below,_by_their_numbers_in_this_cell,_xyz_in_Å": "H 168: 0.00 0.00 0.00; In 16: -0.43 -1.43 1.19; In 12: 1.60 1.16 0.70; O 152: 1.37 -0.50 2.10; O 94: 0.02 -2.83 -0.61; O 114: 1.75 2.01 -1.30; O 124: 0.37 2.28 2.07; O 102: -1.29 2.81 -0.36; O 135: -2.26 -0.86 -2.05; O 163: -1.37 -0.48 2.88; O 122: -3.23 0.22 0.60; O 76: 3.41 0.05 -0.14; O 85: -2.25 -2.55 0.90; In 42: -0.84 -2.38 -2.55; In 10: 0.11 0.94 3.62; In 28: -3.18 1.95 -0.39; In 8: -3.50 -1.50 -0.46; In 4: 3.14 0.77 -2.21; Zn 52: -2.95 0.66 2.52", "about_this_form": ["This form came from a search for H on metal, which usually isn't the lowest at this charge: in r²SCAN a hydroxyl beside a metal–metal bond is often lower."], "atoms": [{"line": "O 1s of atom 152", "is": "the most changed O within 4 Å", "neighbours_(and_how_many_O_each_metal_has)": "Zn at 1.93 Å (4 O), In at 2.18 Å (5 O), In at 2.22 Å (5 O), In at 2.44 Å (6 O)", "from_the_defect_Å": 2.55, "in_the_perfect_film": "Zn at 1.99 Å (4 O), In at 2.10 Å (5 O), In at 2.15 Å (5 O)", "moved_from_there_Å": 0.58, "initial-state_shift_in_r²SCAN_eV": -0.4, "of_which_the_change_from_the_perfect_film_eV": -0.47, "shift_with_the_hole_eV": {"r²SCAN": -0.51, "LAK": -0.51, "HSE06": -0.54}}, {"line": "In 3d of atom 16", "is": "the nearest metal to an H on metal", "neighbours": "O at 2.15, 2.15, 2.22, 2.33 and 2.44 Å; H at 1.91 Å; nearest metal Zn at 3.16 Å", "from_the_defect_Å": 1.91, "in_the_perfect_film": "O at 2.07, 2.10, 2.13, 2.24 and 2.31 Å; nearest metal Zn at 2.95 Å", "moved_from_there_Å": 0.3, "initial-state_shift_in_r²SCAN_eV": 0.21, "of_which_the_change_from_the_perfect_film_eV": -0.03, "shift_with_the_hole_eV": {"r²SCAN": 0.01, "LAK": 0.0, "HSE06": 0.03}}], "other_atoms_within_4_Å": {"columns": "the atom (and its neighbours), its distance from the defect in Å, its initial-state shift in r²SCAN, and the change in that from the perfect film, in eV", "rows": ["In 12 (5 O and 1 H, was 5 O) 2.09 0.15 -0.15", "O 94 (In3Zn) 2.89 0.22 -0.02", "O 114 (In2Zn) 2.97 -0.02 -0.13", "O 124 (In3) 3.10 -0.27 -0.07", "O 102 (In3) 3.11 -0.52 0.08", "O 135 (In3) 3.17 -0.14 0.05", "O 163 (In3Zn) 3.23 -0.46 0.07", "O 122 (In2Zn) 3.29 -0.53 -0.09", "O 76 (In4) 3.41 -0.04 -0.02", "O 85 (In4) 3.52 -0.04 -0.10", "In 42 (5 O) 3.59 0.35 0.08", "In 10 (6 O) 3.74 -0.08 -0.12", "In 28 (5 O) 3.75 -0.31 0.06", "In 8 (5 O) 3.84 -0.56 -0.04", "In 4 (5 O) 3.92 -0.03 0.01", "Zn 52 (5 O) 3.93 -0.38 0.12"]}, "initial-state_shifts_in_r²SCAN_of_the_cell's_96_O": {"mean_change_from_the_perfect_film_of_the_10_within_4_Å_eV": -0.07, "greatest_eV": {"here": 0.79, "at_the_same_sites_in_the_perfect_film": 0.78}, "number_over_+0.8_eV": {"here": 0, "at_the_same_sites_in_the_perfect_film": 0}}, "rough_addition_to_the_shifts_beside_the_defect_if_it_were_alone,_with_no_background_or_free_carriers,_as_a_point_charge_in_the_film's_calculated_static_permittivity_eV": -0.18, "mean_seconds_for_one_hole_on_16_vCPUs,_with_the_last_two_starting_from_r²SCAN's_orbitals": {"the start in PBEsol": 271, "r²SCAN": 512, "LAK": 596, "HSE06": 2472}, "run_times": ["r²SCAN ground state, with core levels and field gradients, in VASP, 2 runs (168 to 169 atoms): 631 to 677 s each on 16 vCPUs (AMD EPYC, Intel Xeon).", "single points with a core hole in r²SCAN, then LAK, then HSE06, in VASP, 2 runs (169 atoms): 3,152 to 4,554 s each on 16 vCPUs (AMD EPYC, Intel Xeon).", "LAK ground state, with core levels and field gradients, in VASP (169 atoms): 640 s on 16 vCPUs (Intel Xeon).", "HSE06 ground state, with core levels and field gradients, in VASP (169 atoms): 3,085 s on 16 vCPUs (AMD EPYC)."]}